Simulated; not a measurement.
{"series": "On bare CoO(100), one Co atom takes one acac after another", "what_changes": "their number", "about": "These values are gathered from the members' own records, and the series may have further members that aren't given here. A pair of members is compared in the methods that have both. The methods disagree on it if two put it in opposite orders, each by more than any stated margin, and it's otherwise too close to tell if one is within that margin. Signs are counted likewise. A percentage is null where the mean size is within the margin. Agreement between methods doesn't show that they're right.", "quantities": [{"quantity": "the energy to take up the last ligand from its acid, in eV", "methods_and_checks": ["A model of a step in thermal atomic layer etching. Materials and reagents are varied systematically, so this pair needn't be a known or workable etch. Each value is the energy of its equation's right side less the left, so a large positive one is a very unfavourable step. What isn't in square brackets is a gas. Each gas is the one written molecule, though some would condense or form dimers, as those of Al and Ga do strongly. Plane-wave PAW DFT, with no zero-point terms. Learned potentials proposed the structures, r²SCAN+rVV10 converged them, and any other method is a single point on those. RPBE has no dispersion term, so can put a state that dispersion binds, as it does a large adsorbed molecule, far too high. This sort missed our check against whether acetylacetone etches oxide powders continuously, a little or not at all, which tests only an order. Over 9 cases, the energy of an atom's whole removal from one flat face in r²SCAN+rVV10 put 7 of 20 like pairs (35%) in the measured order, where the mark was 75% and chance gives 50%. So these energies alone don't tell which oxides an acid etches. No other acid was tested. Split afterwards, 4 of 6 pairs of one valence were right, but only 3 of the other 14. The likely reason is that these energies lack the entropy of the gas that is used up, and so favour a metal that takes more ligands. With two or more ligands on the atom, one search alone can miss a far lower form. "], "members": [{"member": "1", "note": "[surface] + Hacac → [Co with 1 acac, 1 H]. acac is acetylacetonate. HSE06-D3(BJ) and rev-vdW-DF2 are less sure here.", "r²SCAN+rVV10": -1.53, "HSE06-D3(BJ)": -1.39, "rev-vdW-DF2": -1.29, "RPBE": 0.03}, {"member": "2", "note": "[Co with 1 acac, 1 H] + Hacac → [Co with 2 acac, 2 H]. With 2 acac, a form with a ligand on a neighbouring atom may lie lower. acac is acetylacetonate. HSE06-D3(BJ) and rev-vdW-DF2 are less sure here. Its own record lists a doubt.", "r²SCAN+rVV10": -1.65, "HSE06-D3(BJ)": -1.35, "rev-vdW-DF2": -1.45, "RPBE": 0.22}], "agreement": {"margin": 0.03, "all methods but RPBE": {"on_each_member's_sign": {"agree": 2, "disagree": 0}, "on_each_pair's_order": {"agree": 0, "disagree": 1}}, "all methods": {"on_each_member's_sign": {"agree": 0, "disagree": 1, "too_close_to_tell": 1}, "on_each_pair's_order": {"agree": 0, "disagree": 1}}, "HSE06-D3(BJ) against r²SCAN+rVV10": {"on_each_member's_sign": {"agree": 2, "disagree": 0}, "on_each_pair's_order": {"agree": 0, "disagree": 1}, "mean_difference": 0.22, "mean_absolute_difference_as_percent_of_the_mean_size": 13.8, "mean_absolute_difference_in_changes_between_members_as_percent_of_their_mean_size": 133.3}, "rev-vdW-DF2 against r²SCAN+rVV10": {"on_each_member's_sign": {"agree": 2, "disagree": 0}, "on_each_pair's_order": {"agree": 1, "disagree": 0}, "mean_difference": 0.22, "mean_absolute_difference_as_percent_of_the_mean_size": 13.8, "mean_absolute_difference_in_changes_between_members_as_percent_of_their_mean_size": 33.3}, "RPBE against r²SCAN+rVV10": {"on_each_member's_sign": {"agree": 0, "disagree": 1, "too_close_to_tell": 1}, "on_each_pair's_order": {"agree": 0, "disagree": 1}, "mean_difference": 1.71, "mean_absolute_difference_as_percent_of_the_mean_size": 107.9, "mean_absolute_difference_in_changes_between_members_as_percent_of_their_mean_size": 258.3}}}]}